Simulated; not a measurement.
{"formula": "CaAgAuSi2", "space_group": "I-4m2", "property": "electric field gradients and quadrupole couplings", "method": {"name": "r²SCAN", "program": "dft", "known_error": "These runs use's own PAW data, which differ from the ground state's."}, "notes": ["The gradients are for atoms at rest. Vzz is the tensor's principal value of largest size. A coupling is the size of eQVzz/h, for the isotope's tabulated quadrupole moment Q (Stone, IAEA, INDC(NDS)-0833, 2021).", "Spin–orbit coupling is left out, which can move the gradients at and beside Au. In our tests it moved some heavy elements' by next to nothing, and Bi's in Bi₂Se₃ by over half."], "caution": "Some of these results are doubtful; see the notes after them.", "values": {"sites": {"Ca": {"Vzz_1e21_V_per_m2": 0.43, "asymmetry": 0.0, "isotope": "43Ca", "quadrupole_coupling_size_MHz": 0.426, "highest_NQR_line_MHz": 0.091}, "Ag": {"Vzz_1e21_V_per_m2": -1.42, "asymmetry": 0.0}, "Au": {"Vzz_1e21_V_per_m2": -5.11, "asymmetry": 0.0, "Vzz_axis": "along c", "isotope": "197Au", "quadrupole_coupling_size_MHz": 67.5, "highest_NQR_line_MHz": 33.8}, "Si": {"Vzz_1e21_V_per_m2": 0.85, "asymmetry": 0.29}}}, "structure": {"cell": {"a": 4.284, "c": 10.289}, "sites": [["Ca", "2a", 0, 0, 0], ["Ag", "2c", 0, 0.5, 0.25], ["Au", "2d", 0, 0.5, 0.75], ["Si", "4e", 0, 0, 0.3884]], "relaxed_in": "r²SCAN", "starting_structure": "a calculated one from the Open Quantum Materials Database"}, "ground_state": {"method": "r²SCAN", "program": "dft", "energy_above_hull_meV_per_atom": 30, "magnetic_order": "none"}, "notes_on_the_results": {"notes": ["By Löwdin's projections in the DFT code, Au's d orbitals hold 9.60 electrons, and dxy + dx²−y² − (dxz + dyz)/2 − dz² is +0.02, with z along the axis of Vzz. These counts move charge from anions to cations, so they compare only between sites with like neighbours, and to about 0.03 electron. A positive imbalance makes Vzz more positive, but uneven p orbitals, which aren't counted, often outweigh it.", "The gradient at Au is less sure than the known error says. Those of linear gold(I) were 11 to 38% too small, and those of square-planar gold(III) up to 1.9 mm/s off, most of all where the measured one is near zero.", "At Ca, Ag and Si, a coarser mesh of k-points may change the gradient by up to a quarter, or by 0.04 × 10²¹ V/m² where it is small."]}, "run_times": {"this_property": ["r²SCAN single point with electric field gradients (5 atoms, 4,608 k-points): 85 s on 4 vCPUs (Intel Xeon).", "r²SCAN single point with electric field gradients on a coarser k-mesh as a check (5 atoms, 2,025 k-points): 48 s on 4 vCPUs (Intel Xeon).", "r²SCAN single point (5 atoms, 972 k-points): 16 s on 4 vCPUs (AMD EPYC).", "Together these used 9.9 vCPU-minutes."]}}